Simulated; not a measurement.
{"formula": "Sr8Ag2Zn", "space_group": "Cm", "property": "plasma frequency and Fermi velocity", "method": {"name": "r²SCAN", "program": "The DFT code and BoltzTraP2 26.3.1", "known_error": "In our tests on 28 metals, its plasma frequencies missed the measured ones by 13% in the median and were mostly too high, most of all in the magnets Fe and FeSn, at 1.7 and 2.6 times the measured."}, "notes": ["BoltzTraP2 interpolated the bands from 979 irreducible k-points. The sums over the Fermi surface are at 300 K, without spin–orbit coupling. The plasma frequency is Drude's, unscreened. All electrons are taken to have one mean free path λ, which isn't calculated. Correlations that make electrons heavier are left out.", "These are the figures of the magnetic order that is given, and can change much with that order.", "The remaining notes are on the crystal's structure and ground state.", "r²SCAN can give a metal moments that are too large, or that the real one lacks, and can choose the wrong order."], "values": {"plasma_frequency_eV": 1.67, "rms_fermi_velocity_1e5_m_per_s": 2.51, "resistivity_times_mean_free_path_1e-16_ohm_m2": 49.3, "lowest_plasma_frequency_eV": 1.4, "highest_plasma_frequency_eV": 1.79, "resistivity_times_mean_free_path_along_best_axis_1e-16_ohm_m2": 42.2, "resistivity_times_mean_free_path_along_worst_axis_1e-16_ohm_m2": 64.5, "spin_polarisation_of_current_percent": -14}, "structure": {"cell": {"a": 9.726, "b": 14.314, "c": 7.157, "beta": 108.18}, "sites": [["Sr", "2a", 0, 0, 0], ["Sr", "2a", 0.2776, 0, 0.6166], ["Sr", "4b", 0.1352, 0.2926, 0.7999], ["Sr", "4b", 0.3487, 0.3692, 0.4036], ["Sr", "4b", 0.4304, 0.1345, 0.1889], ["Ag", "4b", 0.1458, 0.1857, 0.3179], ["Zn", "2a", 0.6473, 0, 0.0278]], "relaxed_in": "r²SCAN", "starting_structure": "a calculated one from the Alexandria database"}, "ground_state": {"method": "r²SCAN", "program": "dft", "energy_above_hull_meV_per_atom": 74, "magnetic_order": "ferromagnetic"}, "notes_on_the_results": {"notes": ["The plasma frequency is 1.79 eV at 5° from a, 1.78 along b and 1.40 at 5° from the normal to the ab plane, with a root mean square of 1.67.", "The resistivity times λ is 42.2 × 10⁻¹⁶ Ω m² along b, 46.1 at 8° from a and 64.5 at 8° from the normal to the ab plane, with a harmonic mean of 49.3.", "The mean plasma frequency is 1.09 eV for the majority spin and 1.26 eV for the minority spin, which add in squares. In these sums the two spins have 0.26 and 0.47 states per eV and atom, with root-mean-square velocities of 2.76 and 2.36 × 10⁵ m/s. With one relaxation time, the current's spin polarisation is 14%, in favour of the minority spin."]}, "run_times": {"this_property": ["r²SCAN single point with band energies, 8 runs (11 atoms, 200 k-points, spin-polarised): from 96 s (bands at 53 k-points) to 4.6 min (bands at 320 k-points) on 16 vCPUs, summing to 24 min.", "BoltzTraP2, band interpolation and Boltzmann transport, 4 runs (11 atoms, 13 bands): from 2 s (53 irreducible k-points) to 5 s (979 irreducible k-points) on 4 vCPUs (AMD EPYC), summing to 12 s.", "Together these used 6.5 vCPU-hours."]}}